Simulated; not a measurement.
{"formula": "C7H4N2F2", "space_group": "P-1", "property": "refractive index and optical absorption", "method": {"name": "r²SCAN+rVV10 by independent particles, moved to HSE06's gap, without excitons, local fields, phonons or spin–orbit coupling", "program": "dft", "known_error": "In our tests on three crystals of molecules or rare-gas atoms the refractive index was 6 to 9% too high, partly because their relaxed cells are denser than the measured ones."}, "notes": ["Local fields, which are strong in a molecule or a molecular ion, would lower the index most along its bonds, and can halve the birefringence.", "The onsets rest on HSE06's gap, which is too narrow in such crystals, and leave out excitons, which lower a real edge and so take back much of that error, or reverse it. In our two tests, that gap lay 0.3 and 0.4 eV above the measured edge of absorption.", "Coordinates of k are in the reciprocal axes of the conventional cell.", "The remaining notes are on the crystal's structure and ground state.", "In a crystal of molecules, the gap in r²SCAN+rVV10 was typically 35 to 45% narrower than by G₀W₀ in our tests."], "values": {"refractive_index_at_long_wavelengths": 1.71, "electronic_permittivity": 2.91, "refractive_index_at_589_nm": 1.74, "refractive_index_at_589_nm_by_polarisation": {"at 31° from a": 1.46, "at 24° from b": 1.77, "at 27° from c": 1.96}, "birefringence_at_long_wavelengths": 0.452, "birefringence_at_589_nm": 0.497, "abbe_number": 27, "onset_of_direct_absorption_at_1_per_μm_eV": 4.76, "onset_above_band_gap_eV": 0.1, "onset_of_direct_absorption_at_10_per_μm_eV": 5.34, "direct_absorption_at_589_nm_per_μm": 0, "efficiency_of_an_ideal_solar_cell_0.5_μm_thick_by_direct_absorption_percent": 0.0}, "structure": {"cell": {"a": 3.879, "b": 6.536, "c": 12.813, "alpha": 103.44, "beta": 96.57, "gamma": 92.96}, "sites": [["C", "2i", -0.005, 0.3705, 0.178], ["C", "2i", 0.0673, 0.6384, 0.3423], ["C", "2i", 0.1168, 0.2311, 0.7124], ["C", "2i", 0.1236, 0.4347, 0.2872], ["C", "2i", 0.2038, 0.7143, 0.4536], ["C", "2i", 0.236, 0.3143, 0.8211], ["C", "2i", 0.4362, 0.1889, 0.8887], ["H", "2i", 0.0374, 0.2152, 0.1317], ["H", "2i", 0.1654, 0.0727, 0.6716], ["H", "2i", 0.2666, 0.3312, 0.3279], ["H", "2i", 0.3381, 0.7204, 0.0594], ["N", "2i", 0.1826, 0.508, 0.8755], ["N", "2i", 0.3203, 0.7754, 0.5434], ["F", "2i", 0.2225, 0.1224, 0.9549], ["F", "2i", 0.4639, 0.9892, 0.1762]], "relaxed_in": "r²SCAN+rVV10", "starting_structure": "a measured one from the Crystallography Open Database"}, "ground_state": {"method": "r²SCAN+rVV10", "program": "dft", "energy_above_hull_meV_per_atom": 361, "magnetic_order": "none"}, "notes_on_the_results": {"notes": ["Every transition is moved up by 1.23 eV, which makes the least direct gap 4.69 eV, as in HSE06. The band gap in HSE06 is 4.66 eV, and without phonons nothing is absorbed between the two.", "The transition across r²SCAN+rVV10's least direct gap, at the zone-boundary point k = (0, 0.5, 0), is weak: its Kane energy 2|p|²/m is 0.03 eV, as a mean over polarisations. The first transition at that point whose mean Kane energy is 1 eV or more lies 0.70 eV higher.", "Some polarisation reaches 1 per μm at 4.70 eV, and at 4.97 eV all of them do, a spread of 0.27 eV. The first polarisation lies at 24° from a and the last at 35° from b, 58° apart. In between, the strongest absorption falls back to 0.96 per μm, at 4.94 eV.", "Up to 12 eV, the mean ε₂, smoothed by 0.1 eV, has 5 peaks, of which the lowest in energy and the most prominent are 4.5 at 5.5 eV, 5.4 at 6.1 eV, 4.3 at 6.6 eV and 3.2 at 9.7 eV.", "The remaining notes are on the crystal's structure and ground state.", "Its volume ends 8% smaller than in the measured structure from which it began. The calculation leaves out thermal and zero-point expansion."]}, "run_times": {"this_property": ["HSE06 single point with band energies (30 atoms, 20 k-points, bands at 8 k-points): 14 s on 16 vCPUs (AMD EPYC).", "r²SCAN+rVV10 single point with independent-particle optics (30 atoms, 56 k-points, 131 bands, k·p interpolation between the k-points): 21 s on 16 vCPUs (AMD EPYC).", "r²SCAN+rVV10 single point with independent-particle optics (30 atoms, 56 k-points, 1 k-point for the optics, 43 empty bands): 17 s on 16 vCPUs (AMD EPYC).", "Together these used 14 vCPU-minutes."]}}